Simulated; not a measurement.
{"formula": "Sc2IrZn16", "space_group": "R3m", "property": "electric field gradients and quadrupole couplings", "method": {"name": "r²SCAN", "program": "dft", "known_error": "In our tests on 74 crystals, 83 quadrupole couplings of various elements lay typically 10% from the measured ones, and within 25% four times in five, though small ones can be far off."}, "notes": ["Spin–orbit coupling is left out, which can move the gradients at and beside Ir. In our tests it moved some heavy elements' by next to nothing, and Bi's in Bi₂Se₃ by over half."], "caution": "Some of these results are doubtful; see the notes after them.", "values": {"sites": null}, "structure": {"cell": {"a": 8.739, "c": 12.823}, "sites": [["Sc", "3a", 0, 0, 0], ["Sc", "3a", 0, 0, 0.344], ["Ir", "3a", 0, 0, 0.5617], ["Zn", "3a", 0, 0, 0.766], ["Zn", "9b", 0.1651, 0.8349, 0.1444], ["Zn", "9b", 0.1662, 0.8338, 0.4963], ["Zn", "9b", 0.1754, 0.8246, 0.8474], ["Zn", "18c", 0.041, 0.3734, 0.3281]], "relaxed_in": "r²SCAN", "starting_structure": "a calculated one from the Alexandria database"}, "ground_state": {"method": "r²SCAN", "program": "dft", "energy_above_hull_meV_per_atom": 42, "magnetic_order": "none"}, "notes_on_the_results": {"notes": ["The gradients are for atoms at rest. Vzz is the tensor's principal value of largest size, in 10²¹ V/m², and η its asymmetry. C_Q is the size of eQVzz/h, for ¹⁹¹Ir, which has spin 3/2 and Q = +816 mb (Stone, IAEA, INDC(NDS)-0833, 2021). A site's number counts its element's sites in the structure's order. None is given as a value, since a gradient at Ir didn't settle.", "The gradient at Ir didn't settle, since its Vzz of about +0.30 changes by 0.29 on a coarser mesh of k-points.", "Vzz at other sites: Sc1 +0.28, Sc2 −1.92, Zn1 −4.94, Zn2 +3.61 (with η = 0.87, so of unsure sign), Zn3 −2.54, Zn4 −2.76 (with η = 0.83, so of unsure sign), Zn5 −2.27 (with η = 0.99, so of unsure sign).", "At another element's site that isn't called unsure, a coarser mesh of k-points may change the gradient by up to a quarter, or by 0.04 × 10²¹ V/m² where it is small."]}, "run_times": {"this_property": ["r²SCAN single point with electric field gradients, 2 runs (19 atoms, 800 eV cutoff): 94 s (864 k-points) and 2.1 min (400 k-points) on 16 vCPUs."]}}